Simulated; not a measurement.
{"formula": "Ag2SF", "space_group": "Imma", "property": "electric field gradients and quadrupole couplings", "method": {"name": "r²SCAN", "program": "dft", "known_error": "In our tests on 74 crystals, 83 quadrupole couplings of various elements lay typically 10% from the measured ones, and within 25% four times in five, though small ones can be far off."}, "notes": ["The gradients are for atoms at rest. Vzz is the tensor's principal value of largest size. A coupling is the size of eQVzz/h, for the isotope's tabulated quadrupole moment Q (Stone, IAEA, INDC(NDS)-0833, 2021). A site's number counts its element's sites in the structure's order."], "caution": "Some of these results are doubtful; see the notes after them.", "structure": {"cell": {"a": 5.13, "b": 5.166, "c": 9.824}, "sites": [["Ag", "4e", 0, 0.25, 0.1157], ["Ag", "4e", 0, 0.25, 0.6392], ["S", "4e", 0, 0.25, 0.3711], ["F", "4e", 0, 0.25, 0.8838]], "relaxed_in": "r²SCAN", "starting_structure": "a calculated one from the Alexandria database"}, "values": {"sites": {"Ag1": {"Vzz_1e21_V_per_m2": -1.38, "asymmetry": 0.38}, "Ag2": {"Vzz_1e21_V_per_m2": -2.76, "asymmetry": 0.84}, "S": {"Vzz_1e21_V_per_m2": 3.57, "asymmetry": 0.8, "Vzz_axis": "along c (towards a neighbouring Ag)", "isotope": "33S", "quadrupole_coupling_size_MHz": 6.0, "highest_NQR_line_MHz": 3.3}, "F": {"Vzz_1e21_V_per_m2": 5.69, "asymmetry": 0.09}}}, "ground_state": {"method": "r²SCAN", "program": "dft", "energy_above_hull_meV_per_atom": 9, "magnetic_order": "none"}, "notes_on_the_results": {"notes": ["By Löwdin's projections, S's p orbital along the axis of Vzz holds 1.52 electrons, and the two across it 1.62 each on average. These counts move charge from anions to cations, so they compare only between sites with like neighbours, and to about 0.03 electron. In our tests an imbalance of under 0.2 electron followed the gradient poorly.", "At Ag1, Ag2 and F, a coarser mesh of k-points may change the gradient by up to a quarter, or by 0.04 × 10²¹ V/m² where it is small.", "Where the asymmetry is near 1, Vzz's sign and axis say little."]}, "run_times": {"this_property": ["r²SCAN single point with electric field gradients, 2 runs (8 atoms): 10 s (1,600 k-points) and 19 s (3,456 k-points) on 16 vCPUs (AMD EPYC).", "r²SCAN single point (8 atoms, 720 k-points): 26 s on 4 vCPUs (AMD EPYC).", "Together these used 9.5 vCPU-minutes."]}}